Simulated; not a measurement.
{"reaction": "[TiOF(OH)₃]²⁻ + H⁺ + e⁻ ⇌ [TiF(OH)₄]²⁻", "what": "Reduction of Ti(IV) with 1 × fluoride, at a net charge of −2, to Ti(III), with a proton for each electron", "ligand": {"name": "fluoride", "as_a_neutral_molecule": "HF", "SMILES_without_its_movable_protons,_and_with_its_donors_numbered": "[F-:1]"}, "about": "An equilibrium in water at 25 °C and infinite dilution, of the sort that decides what wet etches, cleans and polishes dissolve and keep in solution. A complex here has one central atom, and is given in its lowest form found, with whatever number of bound waters that has. Ions and ligands are crossed to fill series, so many of these species would really precipitate, polymerise or react further, or form too slowly to be seen, and none of that is considered.", "series": ["Reduction of M(IV) with 1 × fluoride, at a net charge of −2, to M(III), with a proton for each electron", "Reduction of Ti(IV) with 1 × L, at a net charge of −2, to Ti(III), with a proton for each electron", "Reduction of Ti(IV) with n × fluoride, at a net charge of −2, to Ti(III), with a proton for each electron", "Reduction of Ti(IV) with 1 × fluoride, at a net charge of q, to Ti(III), with a proton for each electron"], "method": {"solvent": "There are two models of the water, both inside a continuum. The fuller one gives each solute 12 explicit outer waters, beyond any that are bound to its centre. The other has no outer waters. The continuum has no hydrogen bonds, and hydrates small or highly charged ions too weakly, so without outer waters a reaction that neutralises charge is often too favourable by many powers of ten.", "structures": "The learned potential OrbMol-v2, with a cheap continuum and corrections from DFT, searched the number of bound waters, the donors, the protons' places, the shape and the conformation. The lowest forms were then relaxed in B3LYP-D4 by PySCF, in C-PCM water with SMD's radii, with def2-SVP on H to F, def2-TZVP on heavier atoms (less the main groups' f functions), and diffuse functions on N, chalcogens and halogens. They were ranked by their free energy in ωB97M-V, the main method, less 8 kJ/mol for each bound water, which is our estimate of its gain from outer waters. The lowest was given outer waters, as were any close second and any likely form with one or two more bound waters, which may last only among outer ones. The lowest of those was then taken, by that method and the potential's vibrations, or by DFT's own where those were in doubt. It's used in every method. The model with no outer waters uses the form from which that cluster was begun, which needn't be its own lowest. Except under its clusters, a species is described below as it is with no outer waters.", "outer_waters": "The learned potential searched about 250 arrangements of the outer waters on that form, and B3LYP-D4 relaxed the whole of the likeliest cluster in which the solute keeps its protons and ligands. Its vibrations are from one-sided differences of DFT's forces, less the potential's estimate of their anharmonic error. A solute X has the chemical potential of X(H₂O)₁₂, less that of (H₂O)₁₂ at a twelfth of the liquid's concentration. One minimum so stands for the liquid's many arrangements. Bound waters may come off as it relaxes, which leaves more than 12 outer ones, and those further ones are subtracted at water's own chemical potential. The solute's conformation isn't searched again among the waters, so it may keep an inner hydrogen bond that they would really open. A free ligand, or an ion with only water's ligands, usually has the mean of two or three independent searches. Any CCSD(T) value with outer waters is ωB97M-V's, plus what CCSD(T) changes in the reaction without them, in which each proton is for this counted as H₃O⁺ less H₂O. There is none if a species has another form among the waters.", "free_energies": "All methods share the terms for nuclear motion: a rigid rotor with B3LYP-D4's unscaled harmonic vibrations, from differences of its forces, with Grimme's free-rotor entropy for modes under about 100 cm⁻¹. Small imaginary wavenumbers, which waters' nearly free turns often give, count as real. The terms include the spin's multiplicity and the symmetry number, which for a complex and its clusters is that of its donors on the nearest ideal polyhedron, halved if it's chiral and its ligand isn't. A linear complex has the whole molecule's, if that is larger. Other forms, conformers and orbital degeneracy aren't counted. Solutes are at 1 mol/L, and water is the pure liquid.", "stand_ins": "So it searched again, with a closed-shell element standing in for the centre, for the forms and outer waters of [TiOF(OH)₃]²⁻, and for the forms and outer waters of [TiF(OH)₄]²⁻. DFT relaxed both results with the real element, and the second was taken if it was clearly lower or a new form.", "energies": "Final energies are single points by PySCF, in the def2-TZVPD basis with density fitting, in SMD's continuum of water at 25 °C, with SMD18's radii for Br and I and at least 2 Å for each metal. Elements past Kr have def2's scalar-relativistic core potentials, and there is no other relativity, no spin–orbit coupling and no counterpoise correction. The second continuum is C-PCM, with 1.2 times the van der Waals radii (1.32 Å for H, and at least 2.4 Å for metals) and no surface tensions. The values in a vacuum are on the same structures. There most ions with two or more negative charges don't bind their last electrons, which only the basis holds in. Open shells are unrestricted. Several fillings of the centre's open shell were tried where its levels lie close.", "water": "With outer waters, a water molecule's chemical potential is the step from (H₂O)₁₂ to (H₂O)₁₃, by the means of about 16 searches of each. Without them, it's that of one molecule in the continuum, at 55.34 mol/L.", "electrons": "The electron is at the standard hydrogen electrode, with H₂ gas at 1 bar calculated in the same method.", "properties": "Charges, spins and Wiberg's bond orders are of ωB97M-V's orbitals in SMD, in intrinsic atomic orbitals that are built on the free atoms' Hartree–Fock orbitals. The frontier levels are that calculation's too, where the lowest empty one is often a diffuse state, and the dipole is about the centre of mass.", "tests": "Of 464 species that were searched again with twice the starts, 13 came out over 14 kJ/mol lower with outer waters, which is 2.5 powers of ten in a constant, and 13 as much higher. The largest fall was 25 kJ/mol. Of 925 searches of outer waters on ions that had several, 1 ended over 25 kJ/mol above their middle one, or the lower of two. Such a stray is left out, but wouldn't be noticed in a complex with a ligand, which nearly always has only one. In 189 reactions with no outer waters, ωB97M-V/def2-QZVPPD was 2.9 kJ/mol from the main method on average (4.2% of their free energies' mean size). In 189 reactions with no outer waters, ωB97M-V by Psi4 was 0.9 kJ/mol from the main method on average (1.3% of their free energies' mean size).", "runs": "The runs below include those on rival forms, whose warnings needn't apply to the forms that are used."}, "results": [{"model": "with 12 outer waters", "equation": "[TiOF(OH)₃]²⁻ + H⁺ + e⁻ ⇌ [TiF(OH)₄]²⁻", "known_error": "Against 76 potentials that were measured, or follow from measured constants, ωB97M-V's values with 12 outer waters were 0.20 V off on average (34% of their mean size), with a mean error of +0.12. The other methods' average misses were: PBE0-D3(BJ) 0.19, r²SCAN-D4 0.31, CCSD(T) 0.08 (on 12). Between like-charged cases that differ only in the ion or the ligand, the 104 changes were off by 35% of their measured mean size, and 96% of the 83 of 0.2 V or more had the right sign. Within one oxidation state, the 46 changes were off by 14% of their measured mean size, and 100% of the 35 of 0.2 V or more had the right sign. The check of ωB97M-V, whose marks were 0.3 V, 50% and 85%, was passed. For the 2 with this case's charges, the mean error was −0.12. Too few have this ion or this ligand to give an error for those.", "scatter": "Independent searches of one solute's outer waters scatter by about 6 kJ/mol, which here is a standard deviation of about 0.08 in the value.", "standard potential against the hydrogen electrode, in V": {"ωB97M-V": -0.5, "PBE0-D3(BJ)": -0.64, "r²SCAN-D4": -1.13}, "agreement": "The 3 methods agree in sign, and span 0.63, or 126% of ωB97M-V's value. They share the structures and the model of the water, whose errors aren't in that spread."}, {"model": "with no outer waters", "equation": "[TiOF(OH)₃]²⁻ + H⁺ + e⁻ ⇌ [TiF(OH)₄]²⁻", "known_error": "Against 76 potentials that were measured, or follow from measured constants, ωB97M-V's values with no outer waters were 0.47 V off on average (83% of their mean size), with a mean error of +0.43. The other methods' average misses were: PBE0-D3(BJ) 0.36, r²SCAN-D4 0.27, LC-ωPBE-D3(BJ) 0.44, CCSD(T) 0.29 (on 12). Between like-charged cases that differ only in the ion or the ligand, the 104 changes were off by 29% of their measured mean size, and 99% of the 83 of 0.2 V or more had the right sign. Within one oxidation state, the 46 changes were off by 18% of their measured mean size, and 100% of the 35 of 0.2 V or more had the right sign. The check of ωB97M-V, whose marks were 0.3 V, 50% and 85%, was missed. For the 2 with this case's charges, the mean error was −0.19. Too few have this ion or this ligand to give an error for those.", "standard potential against the hydrogen electrode, in V": {"ωB97M-V": -0.62, "PBE0-D3(BJ)": -0.77, "r²SCAN-D4": -1.24, "LC-ωPBE-D3(BJ)": -0.56}, "agreement": "The 4 methods agree in sign, and span 0.68, or 110% of ωB97M-V's value. They share the structures and the model of the water, whose errors aren't in that spread.", "in_another_continuum": {"ωB97M-V in C-PCM": -0.58}}], "change_per_unit_of_pH_V": -0.059, "free_energy's_parts_kJ_per_mol, with H₂ as the reductant": {"ωB97M-V energy in a vacuum": 21.8, "ωB97M-V SMD solvation": 16.3, "B3LYP-D4 nuclear motion, with spin and symmetry": 21.9, "total with no outer waters": 60.1, "ωB97M-V change to the model with outer waters": -11.4, "total with 12 outer waters": 48.7}, "species": [{"species": "[TiOF(OH)₃]²⁻", "spin": "singlet", "coordination_number": 5, "shape": "distorted square pyramidal", "opposite_each_other": ["F and OH"], "bonds_to_the_centre": [{"donor": "F", "B3LYP-D4_lengths_Å": [1.942], "ωB97M-V_bond_orders": [0.51]}, {"donor": "O", "B3LYP-D4_lengths_Å": [1.696], "ωB97M-V_bond_orders": [1.62]}, {"donor": "OH", "B3LYP-D4_lengths_Å": [1.972, 1.976, 1.978], "ωB97M-V_bond_orders": [0.6, 0.61, 0.59]}], "ωB97M-V_charges_e": {"Ti": 1.42, "F": -0.67, "OH, on average": -0.61, "O": -0.91}, "most_positive_proton": {"on": "O", "ωB97M-V_charge_e": 0.371, "B3LYP-D4_bond_length_Å": 0.968}, "ωB97M-V_levels_eV": {"highest filled": -9.659, "lowest empty": 0.927}, "ωB97M-V_dipole_D": 2.28, "ωB97M-V_SMD_solvation_energy_kJ_per_mol": -937.5, "B3LYP-D4_zero_point_energy_kJ_per_mol": 109.4, "symmetry_number": 1, "searched": {"relaxations by the learned potential": 396, "constitutions ranked by DFT": 21, "forms that DFT began to relax": 13}, "other_forms": [{"form": "[TiF(OH)₅]²⁻", "spin": "singlet", "shape": "octahedral", "donors": {"F": 1, "OH": 5}, "free_energy_above_it_with_no_outer_waters_kJ_per_mol": {"ωB97M-V": 22.4, "PBE0-D3(BJ)": 26.1, "r²SCAN-D4": 16.9, "LC-ωPBE-D3(BJ)": 31.1}}], "B3LYP-D4_harmonic_wavenumbers_cm⁻¹": "74 142 171 222 246 258 268 281 292 298 401 471 502 523 610 615 632 862 3806 3806 3815", "B3LYP-D4_atoms_Å": "Ti 0.000 0.000 0.000; F -0.830 -0.231 1.741; O -0.166 -1.961 -0.132; O -1.118 1.623 -0.165; O 0.014 -0.031 -1.976; O 1.580 0.457 0.413; H 0.175 -2.315 -0.965; H -1.348 1.989 0.701; H 0.265 0.814 -2.376", "forms_compared_with_outer_waters": {"about": "Each is from its own search, and as DFT left it. Their free energies are by ωB97M-V and the learned potential's vibrations, and are unsure by about 10 kJ/mol. ", "forms": [{"form": "[TiOF(OH)₃]²⁻", "spin": "singlet", "shape": "trigonal bipyramidal", "donors": {"F": 1, "OH": 3, "O": 1}, "free_energy_kJ_per_mol": 0}, {"form": "[TiOF(OH)₃(H₂O)]²⁻", "spin": "singlet", "shape": "octahedral", "donors": {"F": 1, "OH": 3, "O": 1, "H₂O": 1}, "free_energy_kJ_per_mol": 19}]}, "its_clusters_with_outer_waters": [{"hydrogen_bonds_given_to_the_outer_waters": 2, "hydrogen_bonds_taken_from_them": 8, "ωB97M-V_charge_on_them_e": -0.59, "B3LYP-D4_bonds_to_the_centre_Å": {"F": [1.952], "O": [1.687], "OH": [1.961, 1.968, 1.992]}, "ωB97M-V_chemical_potential_less_that_with_no_outer_waters_kJ_per_mol": -42.7}], "the_first_cluster's_B3LYP-D4_atoms_Å": "Ti 0.000 0.000 0.000; F -0.072 0.026 1.950; O -0.216 -1.944 0.218; O -1.140 1.628 0.133; O -0.666 -0.212 -1.832; O 1.608 0.422 -0.287; H -0.144 -2.444 -0.615; H -1.085 2.048 1.004; H -0.316 0.438 -2.478; O -3.918 3.459 -2.091; H -3.946 2.657 -1.512; H -4.229 3.151 -2.956; O -0.523 -2.799 -2.619; H -1.441 -3.085 -2.434; H -0.545 -1.822 -2.443; O -3.228 -3.250 -1.793; H -3.874 -3.960 -1.920; H -3.131 -3.133 -0.808; O -2.277 0.057 3.486; H -1.466 0.041 2.929; H -3.006 -0.116 2.854; O 0.677 -3.402 2.281; H -0.119 -3.596 2.797; H 0.350 -2.854 1.515; O 2.677 -0.955 -2.399; H 1.934 -1.486 -2.719; H 2.297 -0.450 -1.635; O -3.726 1.223 -0.478; H -2.772 1.383 -0.225; H -3.662 0.554 -1.208; O -3.239 -0.532 -2.500; H -3.397 -1.482 -2.312; H -2.271 -0.411 -2.286; O -2.750 -2.735 0.807; H -1.831 -2.388 0.655; H -3.288 -1.956 1.070; O -1.096 3.451 -1.838; H -1.075 2.800 -1.082; H -2.054 3.541 -2.034; O 0.191 1.832 -3.596; H -0.304 2.487 -3.037; H -0.299 1.790 -4.431; O -4.242 -0.491 1.551; H -4.155 0.174 0.816; H -5.189 -0.563 1.741"}, {"species": "[TiF(OH)₄]²⁻", "spin": "doublet", "spins_tried": ["doublet"], "ωB97M-V_⟨S²⟩": 0.752, "coordination_number": 5, "shape": "trigonal bipyramidal", "opposite_each_other": ["F and OH"], "bonds_to_the_centre": [{"donor": "F", "B3LYP-D4_lengths_Å": [2.034], "ωB97M-V_bond_orders": [0.4]}, {"donor": "OH", "B3LYP-D4_lengths_Å": [1.959, 1.973, 1.992, 2.04], "ωB97M-V_bond_orders": [0.65, 0.63, 0.59, 0.53]}], "ωB97M-V_charges_e": {"Ti": 1.33, "F": -0.75, "OH, on average": -0.65}, "ωB97M-V_spin_on_the_centre": 0.96, "most_positive_proton": {"on": "O", "ωB97M-V_charge_e": 0.373, "B3LYP-D4_bond_length_Å": 0.968}, "ωB97M-V_levels_eV": {"highest filled": -6.223, "lowest empty": 0.88}, "ωB97M-V_dipole_D": 1.73, "ωB97M-V_SMD_solvation_energy_kJ_per_mol": -921.2, "B3LYP-D4_zero_point_energy_kJ_per_mol": 132.2, "symmetry_number": 3, "searched": {"relaxations by the learned potential": 264, "constitutions ranked by DFT": 12, "forms that DFT began to relax": 14}, "B3LYP-D4_harmonic_wavenumbers_cm⁻¹": "75i 88 114 162 183 197 216 221 286 352 366 388 419 488 500 517 550 584 592 618 3782 3790 3798 3815", "B3LYP-D4_atoms_Å": "Ti 0.000 0.000 0.000; F 0.747 -0.638 1.782; O -1.793 0.018 0.788; O -0.659 0.649 -1.818; O 0.638 -1.688 -0.844; O 1.285 1.496 0.065; H -2.512 0.206 0.169; H 1.818 1.478 0.874; H 1.035 -2.287 -0.194; H -0.638 -0.029 -2.508", "its_clusters_with_outer_waters": [{"hydrogen_bonds_given_to_the_outer_waters": 2, "hydrogen_bonds_taken_from_them": 9, "ωB97M-V_charge_on_them_e": -0.75, "B3LYP-D4_bonds_to_the_centre_Å": {"F": [2.054], "OH": [1.949, 1.968, 1.989, 2.048]}, "ωB97M-V_chemical_potential_less_that_with_no_outer_waters_kJ_per_mol": -54.1}], "the_first_cluster's_B3LYP-D4_atoms_Å": "Ti 0.000 0.000 0.000; F 0.932 -0.818 1.636; O -1.743 -0.330 0.807; O -0.832 0.792 -1.695; O 0.968 -1.322 -1.128; O 0.993 1.660 0.363; H -2.482 0.061 0.303; H 1.531 1.624 1.168; H 1.416 -2.033 -0.647; H -0.925 0.089 -2.361; O 2.386 2.627 -1.663; H 1.672 2.771 -2.325; H 1.883 2.297 -0.857; O 3.756 4.920 -1.097; H 3.230 4.104 -1.298; H 3.109 5.549 -0.746; O 0.332 0.267 4.007; H -0.646 0.226 3.923; H 0.635 -0.121 3.154; O -3.360 1.279 -1.030; H -2.423 1.146 -1.363; H -3.919 0.799 -1.658; O 2.896 0.002 -2.548; H 2.831 0.926 -2.216; H 2.222 -0.496 -2.014; O -2.402 0.034 3.375; H -2.171 -0.123 2.415; H -2.760 -0.810 3.687; O 1.318 0.444 -4.746; H 0.850 1.243 -4.412; H 1.968 0.251 -4.021; O 0.716 -3.427 1.778; H 0.874 -3.695 2.696; H 0.850 -2.444 1.768; O -2.025 -3.061 1.147; H -1.103 -3.297 1.387; H -1.979 -2.085 1.003; O 0.172 2.553 -3.332; H -0.281 1.934 -2.667; H -0.471 3.242 -3.554; O -0.293 -1.604 -3.512; H 0.204 -0.955 -4.053; H 0.198 -1.614 -2.649; O 2.629 1.005 -7.092; H 3.371 1.580 -6.856; H 2.173 0.821 -6.233"}], "run_times": ["a search by a learned potential (OrbMol-v2, with a cheap continuum), with single points by B3LYP-D4 in C-PCM water in PySCF, 2 runs (3 to 12 atoms): 18 to 82 s each on 8 vCPUs (AMD EPYC).", "relaxation of the likeliest forms by B3LYP-D4 in C-PCM water, in PySCF, 5 runs (12 to 15 atoms): 66 to 667 s each on 8 vCPUs (AMD EPYC, Intel Xeon).", "a search by a learned potential (OrbMol-v2, with a cheap continuum), with single points and forces by B3LYP-D4 in C-PCM water in PySCF, 2 runs (13 to 15 atoms): 156 to 285 s each on 8 vCPUs (AMD EPYC).", "a search by a learned potential (OrbMol-v2, with a cheap continuum and a closed-shell stand-in for the centre), with single points and forces by B3LYP-D4 in C-PCM water in PySCF, 2 runs (13 to 15 atoms): 130 to 214 s each on 8 vCPUs (AMD EPYC, Intel Xeon).", "relaxation of the likeliest forms by B3LYP-D4 in C-PCM water, in PySCF (3 atoms): 17 s on 4 vCPUs (AMD EPYC).", "vibrations by B3LYP-D4 in C-PCM water, in PySCF, 5 runs (2 to 12 atoms): 5 to 391 s each on 4 vCPUs (AMD EPYC).", "def2-TZVPD single points in PySCF, in four functionals in SMD water, and in ωB97M-V also in C-PCM and a vacuum, 11 runs (2 to 12 atoms): 5 to 304 s each on 4 vCPUs (AMD EPYC, Intel Xeon).", "a search for forms with more bound waters by a learned potential (OrbMol-v2, with a cheap continuum), with single points by B3LYP-D4 in C-PCM water in PySCF, 2 runs (13 to 15 atoms): 39 to 51 s each on 8 vCPUs (AMD EPYC, Intel Xeon).", "a search of outer waters by a learned potential (OrbMol-v2, with a cheap continuum), 3 runs (45 to 48 atoms): 491 to 935 s each on 32 vCPUs (AMD EPYC, Intel Xeon).", "relaxation with outer waters by B3LYP-D4 in C-PCM water, in PySCF, 6 runs (45 to 48 atoms): 625 to 2,632 s each on 16 vCPUs (AMD EPYC, Intel Xeon).", "a search of outer waters by a learned potential (OrbMol-v2, with a cheap continuum), with a closed-shell stand-in for the centre, 3 runs (45 to 48 atoms): 796 to 1,420 s each on 32 vCPUs (AMD EPYC, Intel Xeon).", "def2-TZVPD single points in PySCF, in three functionals in SMD water, 3 runs (45 to 48 atoms): 806 to 936 s each on 16 vCPUs (AMD EPYC).", "vibrations with outer waters by B3LYP-D4 in C-PCM water, in PySCF, 3 runs (45 to 46 atoms): 1,269 to 2,378 s each on 32 vCPUs (AMD EPYC, Intel Xeon).", "relaxation by B3LYP-D4 in C-PCM water, in PySCF (2 atoms): 17 s on 4 vCPUs (AMD EPYC)."]}